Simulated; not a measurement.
{"conductor": "TiSi2 (C54)", "space_group": "Fddd", "boundary": "(011) twin boundary", "disorientation_deg": 88, "guest": "Zn in place of Ti", "series": ["The resistance that guests add to the (011) twin boundary of TiSi2 (C54)", "The resistance that Zn adds to conductors' grain boundaries"], "method": "Landauer transmission at zero bias between two semi-infinite perfect crystals, from plane-wave PAW DFT in our DFT code, in r²SCAN, PBEsol and LAK (the meta-GGA of Lebeda, Aschebrock and Kümmel), all on one structure. The junction's potential comes from a slab of 98 atoms, with about 15 Å or more of each crystal, k-points that span 38 Å or more, a Gaussian smearing of 0.1 eV and no search for lower electronic states. Each crystal's potential comes from a bulk run of its own. The plane waves fade out smoothly around 360 eV in r²SCAN, 330 eV in PBEsol and 570 eV in LAK. The conductance per area, G, is averaged over the electrons' energies at 300 K, with the atoms at rest, and is summed over 1,418 inequivalent k-points in r²SCAN, which the program refined. With G₁ and G₂ the perfect crystals' ballistic conductances, the specific resistance is 1/G − (1/G₁ + 1/G₂)/2, a formula that takes the arriving electrons' directions to be randomised. 1 fΩ m² is 10⁻¹⁵ Ω m². Those sizes and methods are of the cell with 3.53 guests per nm². The clean boundary has the same cutoffs, in its own repeat.", "structure_found_by": "The clean boundary is flat, ordered and at 0 K. 1,394 trials on interatomic potentials, ranked by the learned potential PET-MAD, proposed its forms, at the crystal's own composition. r²SCAN relaxed the best in a periodic bicrystal, whose boundaries are about 12 Å apart, and this is the lowest that ended soundly, or the simplest that ties with it. It was then set between two perfect crystals at r²SCAN's lattice, which were held at the offset of that bicrystal's grains, and r²SCAN relaxed the 19 Å between them again, in a slab with about 7 Å or more of each. At 0.88 guests per nm², a learned potential proposed the guest's sites, r²SCAN relaxed 2 of them, and the lowest sound one was taken. Each denser cell starts from that site in a smaller repeat, with no new search, so it needn't be the lowest form at its coverage, and whether it would form wasn't calculated. Every cell was relaxed as a bicrystal with guests at one of its two boundaries, whose grains could part and slide, and then between perfect crystals as the clean one was. The guests are an ordered array, and not a random one. The dilute guest had no moment over 0.1 μB, so no cell has spin.", "tests": "On 15 ordered grain boundaries in 11 conductors, 25 Å of each crystal in the slab changed the resistance by at most 0.5%. Relaxing a region about 10 Å thicker around each of those boundaries changed its resistance by at most 2%. As a second code, SIESTA with TBtrans repeated 200 of our smaller ordered boundaries in PBEsol, on the same structures and by the same formula. Of those, 95 had a guest, and 183 were drawn at random. It gave no result on 2 more. Our DFT code's whole resistance differed from SIESTA's by a median 1.3%, and by at most 20%. In seven null tests, in which the guest was the host's own atom in a shaken supercell, the resistance came within 1.5% of the clean boundary's, and our margin for a real change is twice that. Without the refined run, what the guests add in the main method moved by a median 0.2% of the clean boundary's resistance, and by at most 3%, in 51 cells of 19 cases. A null test at copper's coherent twin was then 3.6% off, so without that run the margin is 7% at a boundary that reflects under a tenth.", "lab_check": "We found no usable measurement of what a known amount of an impurity adds to a boundary's resistance. On elemental metals' clean boundaries this method missed its lab check, as in earlier studies, since real polycrystals resisted up to several times as much.", "the_dilute_site": {"about": "In r²SCAN, PBEsol and RPBE, on r²SCAN's structures, scaled to each method's lattice, at a fixed length and at 0 K. A negative energy favours the boundary over the guest's lowest such site in the bulk. In 20 tests, twice the area moved such an energy by about 0.04 eV on average (3 to 6% of the mean size), and by 0.2 eV at most. The lab check above isn't of these energies.", "sort": "in place of Ti", "distance_from_the_boundary's_plane_A": 0.0, "segregation_energy_eV": {"r²SCAN": -0.64, "PBEsol": -0.6, "RPBE": -0.59}}, "by_coverage": [{"guests_per_nm2": 0.88, "guests'_spacing_along_their_rows_and_between_those_A": [11.2, 10.1], "doubts": ["Some of these results are doubtful; see the notes after them."], "results": {"r²SCAN": {"specific_resistance_fOhm_m2": 1.21, "conductance_per_fOhm_m2": 0.3514, "perfect_crystal's_ballistic_conductance_per_fOhm_m2": 0.612, "percent_of_channels_reflected": 42.6, "program's_estimate_of_the_k_sum's_error_in_the_conductance_percent": 0.7}, "PBEsol": {"specific_resistance_fOhm_m2": 1.19, "conductance_per_fOhm_m2": 0.3544, "perfect_crystal's_ballistic_conductance_per_fOhm_m2": 0.611, "percent_of_channels_reflected": 42.0, "program's_estimate_of_the_k_sum's_error_in_the_conductance_percent": 0.7}, "LAK": {"specific_resistance_fOhm_m2": 1.19, "conductance_per_fOhm_m2": 0.3551, "perfect_crystal's_ballistic_conductance_per_fOhm_m2": 0.615, "percent_of_channels_reflected": 42.3, "program's_estimate_of_the_k_sum's_error_in_the_conductance_percent": 0.7}}, "clean_boundary's_specific_resistance_fOhm_m2": {"r²SCAN": 0.827, "PBEsol": 0.783, "LAK": 0.814}, "added_resistance_fOhm_m2": {"r²SCAN": 0.386, "PBEsol": 0.403, "LAK": 0.377}, "added_as_percent_of_the_clean": {"r²SCAN": 47, "PBEsol": 51, "LAK": 46}, "agreement": "All 3 methods with a value have it raise the resistance, by 46% to 51%.", "in_r²SCAN": {"guest's_neighbours_within_1.25_times_its_shortest_bonds_A": {"Si": [2.64, 2.64, 2.74, 2.74, 2.82, 2.82, 2.88, 2.88, 2.9, 2.9], "Ti": [2.92, 3.25, 3.26]}, "widening_over_the_clean_boundary_A": 0.01, "grains'_slide_from_the_start_A": 0.0, "largest_change_in_a_distance_under_3.5_A_from_the_start_A": 0.01, "guest's_Bader_charge_e": 0.3}, "notes_on_the_results": {"doubts": ["In r²SCAN and PBEsol and LAK this cell or the clean one lacks the second, refined self-consistent run, so their difference is less sure."]}}, {"guests_per_nm2": 3.53, "guests'_spacing_along_their_rows_and_between_those_A": [4.8, 5.9], "doubts": ["Some of these results are doubtful; see the notes after them."], "results": {"r²SCAN": {"specific_resistance_fOhm_m2": 2.92, "conductance_per_fOhm_m2": 0.2193, "perfect_crystal's_ballistic_conductance_per_fOhm_m2": 0.611, "percent_of_channels_reflected": 64.1, "program's_estimate_of_the_k_sum's_error_in_the_conductance_percent": 0.7}, "PBEsol": {"specific_resistance_fOhm_m2": 2.96, "conductance_per_fOhm_m2": 0.2177, "perfect_crystal's_ballistic_conductance_per_fOhm_m2": 0.611, "percent_of_channels_reflected": 64.4, "program's_estimate_of_the_k_sum's_error_in_the_conductance_percent": 0.7}, "LAK": {"specific_resistance_fOhm_m2": 2.82, "conductance_per_fOhm_m2": 0.2251, "perfect_crystal's_ballistic_conductance_per_fOhm_m2": 0.615, "percent_of_channels_reflected": 63.4, "program's_estimate_of_the_k_sum's_error_in_the_conductance_percent": 0.7}}, "clean_boundary's_specific_resistance_fOhm_m2": {"r²SCAN": 0.827, "PBEsol": 0.783, "LAK": 0.814}, "added_resistance_fOhm_m2": {"r²SCAN": 2.1, "PBEsol": 2.17, "LAK": 2.0}, "added_as_percent_of_the_clean": {"r²SCAN": 254, "PBEsol": 277, "LAK": 246}, "agreement": "All 3 methods with a value have it raise the resistance, by 246% to 277%.", "in_r²SCAN": {"guest's_neighbours_within_1.25_times_its_shortest_bonds_A": {"Si": [2.69, 2.69, 2.74, 2.74, 2.76, 2.76, 2.8, 2.8, 2.85, 2.85], "Ti": [3.0, 3.25, 3.25]}, "widening_over_the_clean_boundary_A": 0.02, "grains'_slide_from_the_start_A": 0.0, "largest_change_in_a_distance_under_3.5_A_from_the_start_A": 0.09, "guest's_Bader_charge_e": 0.34}, "notes_on_the_results": {"doubts": ["In r²SCAN and PBEsol and LAK this cell or the clean one lacks the second, refined self-consistent run, so their difference is less sure."]}}], "the_boundary": {"about": "In r²SCAN, for the clean boundary in the periodic bicrystal. A bond joins unlike atoms within 3.47 Å. An atom is disturbed if its neighbours lie, as a root mean square, over a tenth of the shortest bond from their places in either grain.", "lattice_constants_A": [4.779, 8.228, 8.521], "energy_J_m2": 0.273, "excess_volume_A3_per_A2": 0.12, "repeat's_area_A2": 28.3, "the_boundary's_plane_is": "a mirror", "disturbed_atoms_per_nm2": 35.3, "net_bonds_missing_per_nm2": 0.0, "shortest_distances_A": {"bicrystal": {"Si–Si": 2.31, "Si–Ti": 2.48, "Ti–Ti": 3.18}, "bulk": {"Si–Si": 2.52, "Si–Ti": 2.55, "Ti–Ti": 3.19}}}, "structure_at_3.53_guests_per_nm2": {"guest's_place_among_the_atoms_between_counted_from_0": 19, "repeat_in_the_plane_A": [[4.7789, 0.0, 0.0], [0.0, 5.9227, 0.0]], "lower_crystal": {"fills_the_heights_below_A": 2.531, "vectors_A": [[-4.7789, 0.0, 0.0], [0.0, -5.9227, 0.0], [2.3894, 2.8576, 2.9596]], "atoms_A": [["Ti", 1.794, 4.339, 8.931], ["Ti", 0.599, 4.442, 5.972], ["Si", -0.596, 3.617, 2.05], ["Si", -0.596, 5.475, 3.974], ["Si", 0.599, 2.514, 3.974], ["Si", 0.599, 6.371, 7.969]]}, "atoms_between_A": [["Ti", 1.793, 4.546, 3.015], ["Ti", 2.991, 1.583, 3.014], ["Si", 4.187, 5.475, 3.975], ["Si", 0.597, 2.513, 3.974], ["Si", 2.997, 3.511, 5.006], ["Si", 1.791, 0.55, 5.006], ["Ti", 0.607, 4.44, 5.966], ["Ti", 4.184, 1.479, 5.98], ["Si", 2.993, 5.356, 6.913], ["Si", 1.799, 2.402, 6.93], ["Si", 4.194, 3.414, 7.964], ["Si", 0.606, 0.463, 7.983], ["Ti", 1.798, 4.318, 8.91], ["Ti", 2.987, 1.372, 8.945], ["Si", 4.196, 5.181, 9.834], ["Si", 0.591, 2.293, 9.926], ["Si", 1.758, 0.197, 10.755], ["Si", 3.055, 3.288, 10.812], ["Ti", 0.658, 4.141, 11.955], ["Zn", 4.112, 0.905, 11.956], ["Si", 3.054, 3.289, 13.098], ["Si", 1.757, 0.197, 13.156], ["Si", 0.591, 2.293, 13.984], ["Si", 4.196, 5.181, 14.076], ["Ti", 2.987, 1.372, 14.965], ["Ti", 1.799, 4.318, 15.0], ["Si", 0.607, 0.463, 15.927], ["Si", 4.195, 3.414, 15.947], ["Si", 1.8, 2.402, 16.981], ["Si", 2.993, 5.356, 16.998], ["Ti", 4.185, 1.48, 17.93], ["Ti", 0.607, 4.44, 17.944], ["Si", 2.997, 3.511, 18.905], ["Si", 1.791, 0.55, 18.904], ["Si", 4.187, 5.475, 19.935], ["Si", 0.597, 2.513, 19.936], ["Ti", 2.991, 1.583, 20.897], ["Ti", 1.793, 4.547, 20.895]], "upper_crystal": {"fills_the_heights_above_A": 21.379, "vectors_A": [[4.7789, 0.0, 0.0], [0.0, 5.9227, 0.0], [-2.3894, -2.8576, 2.9596]], "atoms_A": [["Ti", 0.599, 4.442, 17.939], ["Ti", 1.794, 4.339, 14.979], ["Si", 2.989, 5.164, 11.058], ["Si", 2.989, 3.306, 12.981], ["Si", 1.794, 6.268, 12.981], ["Si", 1.794, 2.41, 16.977]]}}, "run_times": ["r²SCAN relaxation between two leads, in our DFT code (66 atoms): 9 s on one H200.", "r²SCAN relaxation of a bicrystal and its third vector, in our DFT code (192 atoms): 237 s on 32 vCPUs (Intel Xeon).", "r²SCAN relaxation of a bicrystal and its third vector, in our DFT code (192 atoms): 12 s on one H200.", "r²SCAN relaxation between two leads, in our DFT code, 2 runs (66 to 264 atoms): 35 to 263 s each on 32 vCPUs (AMD EPYC).", "r²SCAN transmission in our DFT code (392 atoms): 489 s on one H100.", "PBEsol transmission in our DFT code (392 atoms): 503 s on one H100.", "LAK transmission in our DFT code (392 atoms): 864 s on one H100.", "r²SCAN transmission in our DFT code, 2 runs (98 atoms): 1,299 to 2,239 s each on 32 vCPUs (Intel Xeon).", "PBEsol transmission in our DFT code, 2 runs (98 atoms): 476 to 890 s each on 32 vCPUs (AMD EPYC, Intel Xeon).", "LAK transmission in our DFT code, 2 runs (98 atoms): 1,517 to 4,519 s each on 32 vCPUs (Intel Xeon).", "r²SCAN relaxation of a bicrystal and its third vector, in our DFT code, 2 runs (48 atoms): 20 to 27 s each on 16 vCPUs (AMD EPYC)."]}